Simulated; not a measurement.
{"formula": "Li3Sm2DyS6", "space_group": "C2/m", "property": "band gap", "method": {"name": "HSE06, without phonons or spin–orbit coupling", "program": "our DFT code", "known_error": "In our tests on six semiconductors with 4f electrons in the core, HSE06's gap was narrower than the measured one, mostly an edge of absorption, by 0.35 eV on average and by up to 0.6."}, "notes": ["Real 4f levels can lie within the gap, and absorb light below it.", "Coordinates of k are in the reciprocal axes of the conventional cell.", "The remaining notes are on the crystal's structure and ground state.", "Sm and Dy are calculated as trivalent, with their 4f electrons held in the core, so those moments and levels are left out. Their PAW files are pslibrary's, regenerated with an added f projector that was set by agreement with VASP.", "Sm's empty 4f level may really lie below the conduction band, and narrow the gap."], "structure": {"cell": {"a": 6.87, "b": 11.905, "c": 6.6, "beta": 110.22}, "sites": [["Li", "2a", 0, 0, 0], ["Li", "4g", 0, 0.3377, 0], ["Sm", "4h", 0, 0.167, 0.5], ["Dy", "2d", 0, 0.5, 0.5], ["S", "4i", 0.2559, 0, 0.7514], ["S", "8j", 0.2476, 0.3363, 0.7524]], "relaxed_in": "r²SCAN", "starting_structure": "a calculated one from the Alexandria database"}, "values": {"band_gap_eV": 2.74, "gap_type": "indirect", "valence_top_at": "Γ", "conduction_bottom_at": "zone-boundary point k = (0, 1, 0)", "least_direct_gap_eV": 3.22, "least_direct_gap_at": "zone-boundary point k = (0.5, 0.5, −0.5)"}, "ground_state": {"method": "r²SCAN", "program": "our DFT code", "energy_above_hull_meV_per_atom": 1, "band_gap_eV": 2.22, "magnetic_order_without_4f_moments": "none"}, "run_times": {"this_property": ["Our DFT code, HSE06 single point with band energies (12 atoms, 36 k-points, bands at 3 k-points): 99 s on 16 vCPUs (Intel Xeon)."]}}